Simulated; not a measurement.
{"formula": "MgPd4Ag3", "space_group": "I4/mmm", "property": "electric field gradients and quadrupole couplings", "method": {"name": "r²SCAN", "program": "our DFT code", "known_error": "In our tests on 74 crystals, 83 quadrupole couplings of various elements lay typically 10% from the measured ones, and within 25% four times in five, though small ones can be far off."}, "notes": ["The gradients are for atoms at rest. Vzz is the tensor's principal value of largest size. A coupling is the size of eQVzz/h, for the isotope's tabulated quadrupole moment Q (Stone, IAEA, INDC(NDS)-0833, 2021). A site's number counts its element's sites in the structure's order.", "The gradient at Pd is what is left of large parts that cancel. In our repeats of gradients over 0.3 × 10²¹ V/m² that passed our other checks, our DFT code's and VASP's sizes differed by over a quarter at 3 of 36 sites of Pd and 12 of 55 of Pt."], "caution": "Some of these results are doubtful; see the notes after them.", "values": {"sites": {"Mg": {"Vzz_1e21_V_per_m2": -0.31, "asymmetry": 0.0, "Vzz_axis": "along c", "isotope": "25Mg", "quadrupole_coupling_size_MHz": 1.49, "highest_NQR_line_MHz": 0.447}, "Pd": {"Vzz_1e21_V_per_m2": -3.23, "asymmetry": 0.59, "isotope": "105Pd", "quadrupole_coupling_size_MHz": 51.6, "highest_NQR_line_MHz": 14.6}, "Ag1": {"Vzz_1e21_V_per_m2": -3.68, "asymmetry": 0.0}, "Ag2": {"Vzz_1e21_V_per_m2": -1.88, "asymmetry": 0.0}}}, "structure": {"cell": {"a": 4.098, "c": 15.148}, "sites": [["Mg", "2a", 0, 0, 0], ["Pd", "8g", 0, 0.5, 0.1221], ["Ag", "2b", 0, 0, 0.5], ["Ag", "4e", 0, 0, 0.2501]], "relaxed_in": "r²SCAN", "starting_structure": "a calculated one from the Alexandria database"}, "ground_state": {"method": "r²SCAN", "program": "our DFT code", "energy_above_hull_meV_per_atom": 19, "magnetic_order": "none"}, "notes_on_the_results": {"notes": ["At Pd, Ag1 and Ag2, a coarser mesh of k-points may change the gradient by up to a quarter, or by 0.04 × 10²¹ V/m² where it is small."]}, "run_times": {"this_property": ["Our DFT code, r²SCAN single point with electric field gradients (8 atoms, 3,087 k-points): 15 s on 16 vCPUs (AMD EPYC).", "Our DFT code, r²SCAN single point with electric field gradients (8 atoms, 1,728 k-points): 34 s on 4 vCPUs (AMD EPYC).", "Together these used 6.3 vCPU-minutes."]}}